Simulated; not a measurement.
{"title": "Electromigration barriers: the Si adatom on Mo3Si(211)", "crystal": {"formula": "Mo3Si", "structure": "A15", "space group": "Pm-3n (223)", "r²SCAN conventional cell's edges in Å, and its angles": [4.884, 4.884, 4.884, 90.0, 90.0, 90.0]}, "face": "An ideal cut, bare and relaxed, with no search for a reconstruction or segregation. It has Mo and Si outermost. Of this plane's 3 ideal cuts it's the lowest in r²SCAN, at the exact composition. Those cuts are all between whole layers. A face with only part of its top layer wasn't among them, and can be lower.", "method": "Plane-wave PAW DFT, in a periodic slab of 80 atoms, 8.8 Å thick, with its lowest layers held, about 15 Å of vacuum and a dipole correction, at the perfect crystal's lattice at 0 K, with no spin–orbit coupling or zero-point energy. The learned potential PET-MAD proposed the starting structures, and gives none of the values. Structures and vibrations are r²SCAN's, without spin, with 0.25 eV of Gaussian smearing and k-points about 0.23 Å⁻¹ apart. Energies are single points on an interpolated mesh that is twice as fine, extrapolated from 0.15 eV of smearing to none, each with a search for lower electronic and magnetic states at 0.29 Å⁻¹. PBEsol and RPBE take those structures, scaled to their own volumes of the crystal. The smooth cutoff's middle is 450 eV in r²SCAN and 360 eV in the others. The vibrations of form 2 and the saddle of hop 1 were run separately, in 19 minutes on an H100, and aren't among its listed runs.", "lab_check": "This method missed its lab check. The main method differed from 11 measured barriers of a metal's own adatom, on faces of Al, Cu, Ir, Rh and W, by 22% on average (9 too high), and gave no value for 1 more. Our limit for passing is 20%. Vacancies, formation energies and compounds' faces are unchecked.", "our_tests": "In r²SCAN, on pure metals, larger slabs moved 47 defects' easiest barriers on average by 5% of their mean size (0.29 eV at most, and 8 by over 10%), their formation energies by 10% (0.22 eV, and 22), and 39 activation energies by 4% (0.28 eV, and 7). Denser k-points moved barriers and activation energies by under 1% on average, and δD's prefactor by up to twofold. Compounds' faces weren't tested so. A search can miss a lower form or route. ", "about": "As this defect travels it carries 1 Si atom with it. A migration barrier is the highest saddle of the lowest route found on which the defect advances without end, over the lowest form that has the same atoms, which needn't lie on that route. How much it carries depends on its number too, so the activation energy adds its formation energy, with atoms taken from or given to the bulk. That is an effective energy at 300 °C, with the chemical potentials that the bulk's single defects set at the exact composition. δD is its number per area in equilibrium, with its vibrations' entropy, times its diffusion coefficient and an atom's volume, on a terrace with no steps or thermal expansion. Neither δD nor the activation energy is given where it forms for under 0.15 eV in this slab, since a face with so cheap a defect wouldn't stay as it was cut. Rates are from classical harmonic transition-state theory, with the forms in equilibrium with each other, and are poor for barriers under about 0.15 eV. All methods use r²SCAN's vibrations of all the free atoms, in which any mode under 0.8 THz counts as that, but for a saddle's unstable one. Diffusion is that of a walk on the listed hops. A hop with no prefactor of its own takes that of r²SCAN's limiting one, and a form with no vibrations of its own takes the entropy of r²SCAN's lowest. The walk's count of parallel paths can be threefold off. The temperatures stand for a working chip, an accelerated test and the hottest step in making its wiring, at zero pressure. The current's force isn't calculated here. Lengths are in Å, volumes in Å³, charges in e and moments in μB. Bader charges are rough, and are left out where the program found their basins unstable.", "search": {"about": "The potential tried the extra atom's hops, alone and in exchange with a neighbour. The defect could have at most two further misplaced atoms or empty sites, within about 5 Å, and no deeper than 1.6 Å. That width left out its displaced neighbours. A second search, from another seed, went on from the first. It sought no saddle over 7 eV. r²SCAN screened the likely hops by single points, and refined the lowest routes by climbing-image elastic bands.", "on the potential": {"forms": 10, "elastic bands": 83}, "in r²SCAN": {"single points": 18, "relaxations": 3, "elastic bands": 4}}, "supercell": [[6.9069, -8.4592, 0.0], [6.9069, 8.4592, 0.0], [0.0, 0.0, 24.0]], "top layers of the clean face, in r²SCAN": {"Si": {"mean Bader charge": -0.69}, "Mo": {"mean Bader charge": 0.15}}, "forms, with energies over each method's lowest": [{"form": 1, "energy, eV": {"r²SCAN": 0.0, "PBEsol": 0.0, "RPBE": 0.0}, "in r²SCAN": {"parts": [{"part": "Si adatom", "height over the top": 1.35, "straight beneath": "no atom", "neighbours": {"Mo": "1 at 2.48, 1 at 2.50, 2 at 2.58"}, "Bader charge": -0.46}], "structure": {"elements, in order": "Si8Mo24Si13Mo36", "positions": [[6.9069, -7.0493, 6.9985], [6.9069, -2.8197, 6.9985], [3.4535, 4.2296, 8.9923], [3.4535, 0.0, 8.9923], [6.9069, 1.4099, 6.9985], [6.9069, 5.6395, 6.9985], [3.4535, -4.2296, 8.9923], [10.3604, 0.0, 8.9923], [2.5901, 0.7049, 6.5], [4.3168, 4.9345, 6.5], [12.0871, -0.7049, 6.9985], [8.6336, -4.9345, 6.9985], [9.497, -2.1148, 7.4969], [4.3168, 2.1148, 7.4969], [6.0435, 3.5247, 8.4939], [7.7703, -0.7049, 8.4939], [1.7267, 2.1148, 8.9923], [5.1802, 6.3444, 8.9923], [6.0435, 0.7049, 9.4908], [7.7703, -3.5247, 9.4908], [9.497, 0.7049, 6.5], [4.3168, -3.5247, 6.5], [5.1802, -0.7049, 6.9985], [8.6336, 3.5247, 6.9985], [2.5901, -2.1148, 7.4969], [11.2237, 2.1148, 7.4969], [6.0435, -4.9345, 8.4939], [0.8634, -0.7049, 8.4939], [8.6336, 2.1148, 8.9923], [5.1802, -2.1148, 8.9923], [12.9504, 0.7049, 9.4908], [7.7703, 4.9345, 9.4908], [6.8963, -1.4143, 10.9718], [6.9212, -5.649, 10.9819], [3.4549, 1.4249, 12.9733], [10.3347, -2.8235, 12.951], [6.9742, -4.2526, 14.9361], [13.7506, -0.0301, 14.8913], [6.8978, 7.0502, 10.9919], [6.9265, 2.8198, 10.9808], [10.3823, 1.418, 12.9607], [3.4314, -2.8122, 12.9761], [6.9514, 4.1248, 14.9316], [6.8405, -0.0346, 14.8978], [3.3229, -1.3658, 16.6103], [9.4979, -2.1027, 10.4708], [4.3202, 2.1271, 10.4759], [5.1691, 4.9233, 10.987], [1.7395, 0.6861, 11.0008], [9.5006, -4.9418, 11.501], [11.2249, -0.7052, 11.5001], [6.086, 0.7199, 12.4411], [7.7353, -3.5275, 12.456], [8.598, -0.7702, 12.9964], [5.2145, 3.4608, 12.998], [5.961, 6.3383, 13.4937], [7.822, -6.3201, 13.5001], [9.6295, -4.8517, 14.4695], [11.0763, -0.5862, 14.4534], [5.1228, 2.0386, 14.9464], [8.6968, -2.1877, 14.9595], [4.4641, 5.0637, 15.2476], [2.5887, -2.1106, 10.4762], [11.2267, 2.1291, 10.4748], [5.1729, -3.541, 10.9981], [8.6468, 0.6887, 10.9904], [9.5022, 3.5284, 11.5038], [4.3161, -0.7126, 11.4885], [12.9903, 0.7185, 12.4665], [7.7208, 4.9456, 12.4632], [1.6974, -0.7559, 13.0224], [5.2225, -4.9967, 13.013], [6.0132, -2.1285, 13.4685], [7.8449, 2.1105, 13.4896], [9.6306, 3.6487, 14.4474], [4.2279, -0.6071, 14.4044], [12.0415, 2.0679, 14.9622], [8.58, 6.1773, 14.9957], [9.3255, 0.8137, 15.2614], [4.4797, -3.2931, 15.3419], [2.4268, 0.7122, 15.3702]]}}}, {"form": 2, "energy, eV": {"r²SCAN": 0.22, "PBEsol": 0.11, "RPBE": 0.22}, "in r²SCAN": {"parts": [{"part": "Si adatom", "height over the top": 0.82, "straight beneath": "Mo, 2.6 down", "neighbours": {"Si": "1 at 2.46, 1 at 2.60", "Mo": "1 at 2.47, 1 at 2.57, 1 at 2.66, 1 at 2.95"}}], "its vibrations' entropy over form 1's, in k": -0.6, "its share of these defects at 300 °C": 0.01}}, {"form": 3, "energy, eV": {"r²SCAN": 0.72, "PBEsol": 0.68, "RPBE": 0.67}, "in r²SCAN": {"parts": [{"part": "Si adatom", "height over the top": 1.38, "straight beneath": "no atom", "neighbours": {"Mo": "1 at 2.45, 1 at 2.49, 1 at 2.57", "Si": "1 at 2.79"}}]}}], "hops, with energies likewise": [{"hop": 1, "from form": 1, "to form": 3, "moves": ["Si goes 2.67 Å"], "saddle, eV": {"r²SCAN": 0.96, "PBEsol": 0.97, "RPBE": 0.89}, "r²SCAN Vineyard prefactor from form 1, THz": 4.2}, {"hop": 2, "from form": 3, "to form": 1, "moves": ["Si goes 2.18 Å"], "saddle, eV": {"r²SCAN": 1.08, "PBEsol": 1.02, "RPBE": 0.98}, "r²SCAN Vineyard prefactor from form 1, THz": 27.0}, {"hop": 3, "from form": 1, "to form": 2, "moves": ["Si goes 3.1 Å"], "saddle, eV": {"r²SCAN": 1.34, "PBEsol": 1.26, "RPBE": 1.22}}, {"hop": 4, "from form": 2, "to form": 1, "moves": ["Si goes 4.02 Å"], "saddle, eV": {"r²SCAN": 1.63, "PBEsol": 1.56, "RPBE": 1.47}, "r²SCAN Vineyard prefactor from form 1, THz": 12.0}], "directions": {"along [01-1]": {"the hops in one period of r²SCAN's route, each in some orientation and sense": [4, 3], "limiting hop": {"r²SCAN": 4, "PBEsol": 4, "RPBE": 4}, "migration barrier, eV": {"r²SCAN": 1.63, "PBEsol": 1.56, "RPBE": 1.47, "spread": "0.16 eV, or 10% of their mean size"}, "rates": {"r²SCAN unstable mode, i THz": 3.9, "r²SCAN Vineyard prefactor from form 1, in the fixed cell, THz": 12.0, "log10 of the passages over one such saddle each way, per second, over the number of defects in the lowest form": {"100 °C": {"r²SCAN": -9.0, "PBEsol": -8.0, "RPBE": -6.8, "spread": 2.2}, "300 °C": {"r²SCAN": -1.3, "PBEsol": -0.7, "RPBE": 0.1, "spread": 1.4}, "400 °C": {"r²SCAN": 0.9, "PBEsol": 1.4, "RPBE": 2.1, "spread": 1.2}}}, "log10 of the defect's own diffusion coefficient at 300 °C, in cm²/s": {"r²SCAN": -15.6, "PBEsol": -15.0, "RPBE": -14.2}, "limiting saddle, in r²SCAN": {"moving atoms": [{"element": "Si", "off the straight line": 0.87, "neighbours": {"Si": "1 at 2.32", "Mo": "1 at 2.48, 1 at 3.08"}, "Bader charge": -0.12}], "structure": {"elements, in order": "Si8Mo24Si13Mo36", "positions": [[6.9069, -7.0493, 6.9985], [6.9069, -2.8197, 6.9985], [3.4535, 4.2296, 8.9923], [3.4535, 0.0, 8.9923], [6.9069, 1.4099, 6.9985], [6.9069, 5.6395, 6.9985], [3.4535, -4.2296, 8.9923], [10.3604, 0.0, 8.9923], [2.5901, 0.7049, 6.5], [4.3168, 4.9345, 6.5], [12.0871, -0.7049, 6.9985], [8.6336, -4.9345, 6.9985], [9.497, -2.1148, 7.4969], [4.3168, 2.1148, 7.4969], [6.0435, 3.5247, 8.4939], [7.7703, -0.7049, 8.4939], [1.7267, 2.1148, 8.9923], [5.1802, 6.3444, 8.9923], [6.0435, 0.7049, 9.4908], [7.7703, -3.5247, 9.4908], [9.497, 0.7049, 6.5], [4.3168, -3.5247, 6.5], [5.1802, -0.7049, 6.9985], [8.6336, 3.5247, 6.9985], [2.5901, -2.1148, 7.4969], [11.2237, 2.1148, 7.4969], [6.0435, -4.9345, 8.4939], [0.8634, -0.7049, 8.4939], [8.6336, 2.1148, 8.9923], [5.1802, -2.1148, 8.9923], [12.9504, 0.7049, 9.4908], [7.7703, 4.9345, 9.4908], [6.8865, -1.4069, 10.97], [6.9226, -5.6459, 10.9873], [3.4678, 1.405, 12.9742], [10.3404, -2.8264, 12.9585], [7.0352, -4.1345, 14.7841], [13.717, -0.093, 14.9336], [6.8918, 7.0398, 10.9858], [6.9223, 2.8147, 10.9843], [10.3816, 1.4065, 12.9468], [3.448, -2.8202, 12.989], [7.0003, 4.1736, 14.9253], [6.8279, -0.0544, 14.9324], [-0.3199, 3.092, 16.6942], [9.4956, -2.102, 10.4704], [4.32, 2.1237, 10.4776], [5.1713, 4.916, 10.9938], [1.7351, 0.6936, 11.0046], [9.504, -4.9446, 11.5048], [11.2261, -0.7142, 11.4973], [6.0825, 0.7117, 12.4622], [7.7388, -3.4998, 12.427], [8.5901, -0.7619, 12.9923], [5.2159, 3.4564, 13.004], [5.9756, 6.3302, 13.4917], [7.8257, -6.3535, 13.5182], [9.6519, -4.8286, 14.4831], [11.0707, -0.6088, 14.4461], [5.1514, 2.0364, 14.9546], [8.7492, -2.1126, 14.9753], [2.397, 0.8263, 15.2731], [4.497, 5.0418, 15.2717], [2.5883, -2.1039, 10.4834], [11.2236, 2.1238, 10.4641], [5.1722, -3.5446, 10.9922], [8.6448, 0.6937, 10.9882], [9.5015, 3.5265, 11.4982], [4.3128, -0.7082, 11.5067], [12.989, 0.7111, 12.4571], [7.7368, 4.9395, 12.4619], [1.6799, -0.7689, 13.0081], [5.2091, -4.9974, 12.9868], [5.972, -2.0906, 13.4775], [7.832, 2.1056, 13.497], [9.6581, 3.6191, 14.4458], [4.1642, -0.604, 14.4802], [12.0387, 2.0064, 15.0021], [8.7167, 6.2688, 14.9597], [9.3379, 0.8445, 15.2561], [4.5571, -3.5118, 15.3165]]}}}, "across [01-1]": {"the hops in one period of r²SCAN's route, each in some orientation and sense": [2, 1, 2, 1], "limiting hop": {"r²SCAN": 2, "PBEsol": 2, "RPBE": 2}, "migration barrier, eV": {"r²SCAN": 1.08, "PBEsol": 1.02, "RPBE": 0.98, "spread": "0.10 eV, or 10% of their mean size"}, "rates": {"r²SCAN unstable mode, i THz": 4.0, "r²SCAN Vineyard prefactor from form 1, in the fixed cell, THz": 27.0, "log10 of the passages over one such saddle each way, per second, over the number of defects in the lowest form": {"100 °C": {"r²SCAN": -1.2, "PBEsol": -0.3, "RPBE": 0.2, "spread": 1.4}, "300 °C": {"r²SCAN": 3.9, "PBEsol": 4.5, "RPBE": 4.8, "spread": 0.9}, "400 °C": {"r²SCAN": 5.3, "PBEsol": 5.8, "RPBE": 6.1, "spread": 0.8}}}, "log10 of the defect's own diffusion coefficient at 300 °C, in cm²/s": {"r²SCAN": -11.0, "PBEsol": -10.8, "RPBE": -10.2}, "limiting saddle, in r²SCAN": {"moving atoms": [{"element": "Si", "off the straight line": 0.2, "neighbours": {"Mo": "2 at 2.41, 1 at 3.02"}, "Bader charge": -0.25}], "structure": {"elements, in order": "Si8Mo24Si13Mo36", "positions": [[6.9069, -7.0493, 6.9985], [6.9069, -2.8197, 6.9985], [3.4535, 4.2296, 8.9923], [3.4535, 0.0, 8.9923], [6.9069, 1.4099, 6.9985], [6.9069, 5.6395, 6.9985], [3.4535, -4.2296, 8.9923], [10.3604, 0.0, 8.9923], [2.5901, 0.7049, 6.5], [4.3168, 4.9345, 6.5], [12.0871, -0.7049, 6.9985], [8.6336, -4.9345, 6.9985], [9.497, -2.1148, 7.4969], [4.3168, 2.1148, 7.4969], [6.0435, 3.5247, 8.4939], [7.7703, -0.7049, 8.4939], [1.7267, 2.1148, 8.9923], [5.1802, 6.3444, 8.9923], [6.0435, 0.7049, 9.4908], [7.7703, -3.5247, 9.4908], [9.497, 0.7049, 6.5], [4.3168, -3.5247, 6.5], [5.1802, -0.7049, 6.9985], [8.6336, 3.5247, 6.9985], [2.5901, -2.1148, 7.4969], [11.2237, 2.1148, 7.4969], [6.0435, -4.9345, 8.4939], [0.8634, -0.7049, 8.4939], [8.6336, 2.1148, 8.9923], [5.1802, -2.1148, 8.9923], [12.9504, 0.7049, 9.4908], [7.7703, 4.9345, 9.4908], [6.8929, -1.4094, 10.9892], [6.9177, -5.6363, 10.9717], [3.4827, 1.4049, 12.9487], [10.3562, -2.8116, 12.9673], [6.99, -4.2893, 14.904], [13.725, -0.0299, 14.9375], [6.8969, 7.0435, 10.9706], [6.9261, 2.8155, 10.987], [10.3718, 1.4133, 12.9603], [3.4335, -2.8069, 12.9695], [6.9838, 4.2038, 14.9197], [6.8306, -0.0514, 14.9363], [2.9637, 4.0203, 16.7207], [9.4932, -2.1109, 10.4869], [4.3204, 2.1224, 10.4708], [5.1736, 4.9184, 10.991], [1.7367, 0.6907, 10.991], [9.4984, -4.9378, 11.4773], [11.2234, -0.7061, 11.4966], [6.0915, 0.7188, 12.4708], [7.7368, -3.5069, 12.4609], [8.5996, -0.7808, 13.0347], [5.2305, 3.4616, 13.0083], [5.9943, 6.3792, 13.4573], [7.8133, -6.3607, 13.4554], [9.6263, -4.8702, 14.3604], [11.081, -0.6107, 14.4514], [5.1674, 2.043, 14.9827], [8.7088, -2.2267, 15.0276], [2.4118, 0.8797, 15.2805], [4.572, 5.1618, 15.3322], [2.5901, -2.1015, 10.4767], [11.2209, 2.1262, 10.471], [5.1696, -3.536, 10.991], [8.6356, 0.6855, 11.0077], [9.4976, 3.5231, 11.5079], [4.3199, -0.7073, 11.5048], [12.976, 0.7135, 12.4476], [7.7353, 4.9501, 12.462], [1.6798, -0.7518, 13.0063], [5.2151, -4.9956, 12.9908], [5.9753, -2.1121, 13.5027], [7.8334, 2.1171, 13.5183], [9.6543, 3.6449, 14.4643], [4.1679, -0.5719, 14.4675], [12.0459, 2.057, 14.9536], [8.674, 6.3113, 14.9579], [9.3343, 0.8448, 15.2683], [4.499, -3.4046, 15.2674]]}}}}, "for reference, copper's adatom on (111), calculated alike": {"migration barrier, eV": {"r²SCAN": 0.05, "PBEsol": 0.05, "RPBE": 0.05}, "activation energy, with its formation, eV": {"r²SCAN": 0.94, "PBEsol": 0.99, "RPBE": 0.75}}, "doubts": ["Some of these results are doubtful; see the notes after them."], "notes_on_the_results": {"doubts": ["In r²SCAN the Si adatom on (211) forms for under 0.15 eV, so in equilibrium this face wouldn't stay as it was cut."]}, "run_times": ["r²SCAN relaxation of the crystal, and its stresses in each functional, in the DFT code (8 atoms): 29 s on 16 vCPUs (AMD EPYC).", "r²SCAN relaxation of the clean face in the DFT code (40 atoms): 41 s on 16 vCPUs (AMD EPYC).", "r²SCAN relaxation, 4 runs (80 to 81 atoms): 11 to 17 s each on one H100.", "r²SCAN single point, with a search for lower electronic states, in the DFT code, 8 runs (80 to 81 atoms): 39 to 54 s each on one H100.", "PBEsol single point, with a search for lower electronic states, in the DFT code (80 atoms): 177 s on 16 vCPUs (AMD EPYC).", "RPBE single point, with a search for lower electronic states, in the DFT code (80 atoms): 181 s on 16 vCPUs (AMD EPYC).", "r²SCAN vibrations in the DFT code (80 atoms): 3,057 s on 16 vCPUs (AMD EPYC).", "search for forms and paths on a learned potential, 2 runs (81 atoms): 767 to 1,169 s each on 16 vCPUs (AMD EPYC, Intel Xeon).", "r²SCAN single points on proposed structures in the DFT code, 4 runs (81 atoms): 19 to 24 s each on one H100.", "r²SCAN climbing-image elastic band in the DFT code, 4 runs (81 atoms): 33 to 38 s each on one H100.", "PBEsol single point, with a search for lower electronic states, in the DFT code, 7 runs (81 atoms): 15 to 28 s each on one H100.", "RPBE single point, with a search for lower electronic states, in the DFT code, 7 runs (81 atoms): 16 to 23 s each on one H100.", "r²SCAN vibrations, for some of the atoms, in the DFT code, 12 runs (81 atoms): 129 to 154 s each on one H100."]}